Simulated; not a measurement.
{"material": "amorphous As₁₅Ge₁₃Se₇₂", "nominal_atomic_percent": {"As": 15.0, "Ge": 13.0, "Se": 72.0}, "how_its_cells_were_made": "A learned potential (a NEP) cooled 6 melts of about 100 atoms (starting temperature 1200 K) at 0.7 K/ps, under 0.3 GPa, and another, PET-MAD, annealed them. VASP, in r²SCAN+rVV10 without spin, then relaxed each glass's atoms and volume at 0 K. The melts were cooled under a load, which was chosen to bring six trial glasses near their measured densities. So fast a quench leaves more disorder than a real glass has, and the composition may really crystallise or unmix.", "cell": "Number 4 of 6. One cell's values scatter about the glass's.", "atoms_in_the_cell": {"As": 16, "Ge": 13, "Se": 74}, "structure": {"method": "A learned potential's quench, last relaxed in r²SCAN+rVV10 by our DFT code.", "cubic_cell_side_angstrom": 14.836, "positions_angstrom": {"As": [[11.14, 6.95, 14.65], [0.34, 1.4, 0.56], [5.83, 12.12, 0.15], [7.18, 13.99, 11.64], [7.56, 6.97, 14.56], [2.45, 4.66, 4.36], [3.77, 1.72, 5.51], [14.14, 3.78, 10.07], [10.21, 14.18, 5.68], [0.71, 10.67, 6.87], [11.3, 0.05, 11.12], [12.81, 6.88, 10.31], [8.91, 11.78, 9.64], [8.57, 2.15, 11.57], [2.72, 0.3, 8.42], [10.16, 10.1, 4.48]], "Ge": [[14.46, 10.99, 1.09], [12.35, 3.51, 14.72], [2.97, 7.71, 12.34], [13.49, 11.47, 9.52], [8.13, 5.82, 6.4], [9.08, 7.09, 3.19], [2.65, 10.94, 13.74], [7.2, 12.64, 6.61], [6.9, 11.67, 3.13], [2.09, 10.51, 10.19], [14.36, 4.22, 2.94], [5.59, 5.45, 12.02], [12.48, 12.99, 3.26]], "Se": [[10.61, 6.62, 8.14], [6.33, 6.01, 4.84], [14.64, 7.59, 14.53], [12.68, 1.76, 7.09], [7.8, 14.73, 5.65], [0.73, 8.91, 5.23], [5.05, 7.6, 11.16], [12.71, 8.25, 13.35], [13.82, 4.75, 5.21], [9.23, 11.57, 7.25], [2.51, 1.86, 12.67], [10.33, 9.92, 10.21], [8.53, 7.72, 7.79], [12.24, 11.27, 4.92], [8.62, 5.58, 1.41], [7.72, 0.66, 9.85], [12.64, 13.21, 8.15], [11.25, 0.16, 3.62], [10.69, 8.7, 2.58], [12.18, 4.52, 2.03], [13.3, 14.83, 9.72], [11.62, 1.21, 14.76], [1.68, 3.7, 9.74], [10.4, 1.23, 7.2], [1.25, 7.01, 6.53], [1.71, 14.23, 6.33], [5.9, 12.76, 8.67], [12.33, 12.05, 1.08], [6.38, 13.66, 1.93], [2.26, 5.5, 12.86], [5.83, 11.31, 5.21], [1.36, 5.68, 2.45], [3.29, 8.78, 14.45], [7.71, 3.85, 7.66], [9.23, 11.99, 3.32], [0.66, 12.39, 10.39], [5.64, 2.76, 4.46], [2.84, 10.23, 7.96], [8.77, 0.26, 13.12], [5.25, 3.7, 10.42], [14.75, 13.69, 3.51], [3.48, 12.47, 0.48], [0.22, 1.96, 2.92], [13.58, 5.49, 8.45], [10.93, 4.86, 13.36], [4.22, 3.87, 2.91], [14.08, 5.47, 11.81], [4.31, 5.05, 13.95], [9.4, 8.27, 13.72], [2.66, 1.92, 0.2], [4.84, 1.02, 7.58], [3.38, 14.6, 12.14], [10.84, 2.39, 10.84], [0.32, 11.47, 13.69], [14.39, 8.7, 1.73], [5.56, 4.7, 8.35], [1.17, 8.48, 10.99], [12.0, 11.11, 11.36], [5.53, 0.21, 13.05], [0.86, 11.6, 3.03], [12.83, 0.2, 13.02], [3.45, 14.28, 4.76], [6.73, 10.75, 9.61], [11.99, 3.31, 5.4], [10.0, 5.7, 4.9], [7.75, 5.17, 12.94], [10.55, 5.97, 10.45], [6.18, 10.1, 1.54], [1.4, 2.27, 7.86], [3.83, 11.23, 11.64], [7.09, 8.09, 4.05], [13.91, 9.52, 8.27], [14.65, 3.48, 14.25], [3.38, 6.51, 5.68]]}}, "density": {"method": "The volume that VASP's r²SCAN+rVV10 gave after the learned potential's quench.", "known_error": "It was about 4% under the measured density in 32 chalcogenide glasses and films.", "g_per_cm3": 4.06}, "thermal_conductivity": {"method": "Calculated by the harmonic theory of Allen and Feldman, in r²SCAN+rVV10 without spin, by our plane-wave PAW DFT code. That relaxed the cell's atoms again at its volume, to 0.003 eV/Å, and found its force constants by perturbation theory, at 300 eV and Γ. They were interpolated to 4×4×4 wavevectors, with the long-ranged forces of the Born charges. A mode's diffusivity sums its couplings to the others by the heat flux, and we gave that sum's delta function a Gaussian's standard deviation of 0.37 meV, which is four spacings of the lower half of the modes. The modes have Bose–Einstein statistics, and the structure is frozen at every temperature. Anharmonicity, the long free paths of sound waves, any electrons' heat and a film's interfaces are left out.", "known_error": "It usually reads low, and it failed its check on changes. For about 35 chalcogenide glasses and films at room temperature, it gave a median of about 0.75 of the measured value, and 0.6 to 1.15 for eight in ten. Most bulk selenides read about 0.7, as did Ge₂Sb₂Te₅, the best-measured film, while one laboratory's films and two Te-rich glasses mostly read high. It followed the changes among bulk Ge–Ga–Se glasses, but among like tellurides it did worse than assuming none. Other temperatures are unchecked, and many such glasses soften or crystallise below 600 K.", "at_300_k_w_per_m_k": 0.127, "along_x_y_and_z_at_300_k_w_per_m_k": [0.141, 0.112, 0.128], "by_temperature_w_per_m_k": {"100 K": 0.114, "150 K": 0.121, "200 K": 0.125, "250 K": 0.126, "300 K": 0.127, "400 K": 0.128, "500 K": 0.129, "600 K": 0.129}}, "dielectric_response": {"method": "Perturbation theory in r²SCAN+rVV10 by our DFT code, on one shifted k-point, with the ions' part from the harmonic modes at Γ. One soft mode can dominate that part in a cell.", "known_error": "These weren't checked against measurements, and defect levels in a quenched cell's gap can inflate them. In 99 chalcogenide cells the electronic constant was a median 6% above that of a method in VASP, and the static one 9%.", "electronic_dielectric_constant": 6.5, "static_dielectric_constant": 8.23, "mean_born_charges_e": {"As": 1.63, "Ge": 2.42, "Se": -0.78}}, "run_times": ["r²SCAN+rVV10 relaxation, perturbation theory with a field and Allen–Feldman sums in our DFT code (103 atoms): 3,074 s on 16 vCPUs (AMD EPYC)."]}